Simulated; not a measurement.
{"formula": "Cu3GeO4", "space_group": "I-42m", "property": "relaxed structure and formation energy", "method": {"name": "r²SCAN+U (U = 3 eV on Cu)", "program": "dft", "known_error": "On oxides, oxysalts and halides of mono- and divalent Cu in our tests, each left out of the fit of its elements' energies, it missed measured formation enthalpies by 0.02 eV per atom on average. Its competing phases and elements may have used one too. Put on one zero, their energies agreed within 0.13 meV per atom in nine of ten, but about one magnetic run in fifty ended in another state."}, "notes": ["The hull is built from a list of measured and predicted phases of these elements, in the same method. Most of those were relaxed by a learned potential and then loosely by DFT, which in a few left the potential's cell as it was.", "The energies of the metals with a U, and of O₂, F₂ and Cl₂, each have a shift that is fitted to measured formation enthalpies.", "A label such as Cu1 counts that element's sites, in the structure's order.", "The formation energy is relative to Cu's fitted energy, diamond Ge and O₂'s fitted energy.", "Our list of phases has no other structure of this formula, so none was compared.", "r²SCAN+U can choose the wrong magnetic order, or give one to a crystal that really has none."], "caution": "Some of these results are doubtful; see the notes after them.", "structure": {"cell": {"a": 4.534, "c": 9.146}, "sites": [["Cu", "2a", 0, 0, 0], ["Cu", "4d", 0, 0.5, 0.25], ["Ge", "2b", 0, 0, 0.5], ["O", "8i", 0.2282, 0.2282, 0.3926]], "relaxed_in": "r²SCAN+U (U = 3 eV on Cu)", "before_relaxation": {"source": "a guess, made by putting other elements into a known structure and scaling its cell", "space_group": "I-42m", "cell": {"a": 4.472, "c": 8.982}, "sites": [["Cu", "2a", 0, 0, 0], ["Cu", "4d", 0, 0.5, 0.25], ["Ge", "2b", 0, 0, 0.5], ["O", "8i", 0.249, 0.249, 0.3745]]}}, "values": {"formation_energy_eV_per_atom": -1.031, "energy_above_hull_meV_per_atom": 107, "band_gap_eV": 0.0, "states_at_fermi_level_per_eV_per_atom": 0.18, "unenhanced_sommerfeld_coefficient_mJ_per_K2_per_mol_of_atoms": 0.43, "density_g_per_cm3": 5.78, "volume_Å3_per_atom": 11.75, "magnetic_order": "ferromagnetic", "kind_of_order_is_decided_in_this_method": false, "net_moment_μB_per_formula_unit": 1.0, "dimensions_of_bonding": 3, "is_polar": false, "nearest_neighbours_Å": {"Ge–O": 1.76, "Cu–O": 2.0}, "neighbours": {"Cu1": "4 O at 2.00 Å [CuO₄ tetrahedron, angles 104 to 121°]", "Cu2": "4 O at 2.07 Å [CuO₄ tetrahedron, angles 102 to 113°]", "Ge": "4 O at 1.76 Å [GeO₄ tetrahedron]", "O": "1 Ge at 1.76 Å and 3 Cu (1 at 2.00 and 2 at 2.07 Å)"}, "shortest_distances_of_other_pairs_Å": {"Cu–Cu": 3.21, "Cu–Ge": 3.21}, "lowest_mixture_of_other_formulas": [{"formula": "Cu2O", "space_group": "Pn-3m", "share_of_atoms": 0.375, "formation_energy_eV_per_atom": -0.575, "structure_is_from": "the Materials Project"}, {"formula": "GeO2", "space_group": "P4_2/mnm", "share_of_atoms": 0.375, "formation_energy_eV_per_atom": -1.917, "structure_is_from": "the Materials Project"}, {"formula": "CuO", "space_group": "C2/c", "share_of_atoms": 0.25, "formation_energy_eV_per_atom": -0.813, "structure_is_from": "the Materials Project"}], "energy_above_that_mixture_meV_per_atom": 107}, "notes_on_the_results": {"notes": ["DFT reaches this structure both by itself and after a learned potential has taken the relaxation's first steps. No distortion of lower symmetry was looked for, except any that an order of spins or orbitals brings, so the crystal may be unstable against one.", "The states at the Fermi level are averaged over about 0.1 eV. Its bands overlap so little that this average may be what gives it most of them, so they and the Sommerfeld coefficient are only rough.", "The magnetic order is undecided, since the lowest states are too close to rank with confidence.", "The gap depends on the order: in r²SCAN+U and on the same k-points, another state, with opposed spins and no net moment, has a gap of 0.23 eV.", "Occupations of the d shells' natural orbitals, out of 1 for each spin, with U = 3 eV on Cu: Cu1, majority 1.00 × 2, 0.99 × 3 and minority 1.00 × 2, 0.99 × 2, 0.50; Cu2, majority 1.00 × 2, 0.99 × 3 and minority 0.99, 0.98, 0.96 × 3.", "The electrons with a U may settle in several states, and this is the lowest that a search found in this cell.", "It has no gap, as the valence and conduction bands overlap, by at least 0.11 eV.", "The crystal comes out as a metal with its U, which suits insulators: a U favours moments, and an order of charges or orbitals that would open a gap can be missed."]}, "run_times": {"relaxation_and_ground_state": ["The learned potential PET-MAD, first guess at the structure, which DFT may not use (8 atoms): 11 s on 4 vCPUs (AMD EPYC).", "r²SCAN+U single point, 16 runs: from 7 s (8 atoms, 75 k-points, spin-polarised, light settings) to 47 s (8 atoms, 1,024 k-points, spin-polarised) on 4 vCPUs (AMD EPYC), summing to 4.5 min.", "r²SCAN+U single point, 6 runs (spin-polarised): from 12 s (16 atoms, 128 k-points, light settings) to 1.7 min (32 atoms, 256 k-points) on 16 vCPUs (AMD EPYC), summing to 3.9 min.", "r²SCAN+U search for the lowest filling of the orbitals, 3 runs (8 atoms, 32 k-points, spin-polarised, light settings): 6 to 34 s each on 4 vCPUs (AMD EPYC), summing to 68 s.", "r²SCAN+U relaxation (8 atoms, 400 k-points, spin-polarised, 6 steps): 15 s on 16 vCPUs (AMD EPYC).", "r²SCAN+U relaxation (8 atoms, 144 k-points, spin-polarised, 7 steps): 29 s on 4 vCPUs (AMD EPYC).", "r²SCAN+U single point with band energies, 2 runs (8 atoms, 1,024 k-points, spin-polarised): 21 s (bands at 194 k-points) and 41 s (bands at 657 k-points) on 16 vCPUs (AMD EPYC).", "r²SCAN+U single point with band energies (8 atoms, 1,024 k-points, bands at 6 k-points, spin-polarised): 26 s on 4 vCPUs (AMD EPYC).", "Together these used 1.8 vCPU-hours."]}}